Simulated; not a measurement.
{"what": "The passage of one Ga atom through monolayer 1H-MoS₂ with one S vacancy in the upper face.", "series": ["Metals through monolayer 1H-MoS₂ with one S vacancy in the upper face (the metal changes)", "Ga through openings in monolayer 1H-MoS₂ (the opening changes)", "Ga through sheets with one chalcogen vacancy in the upper face (the sheet changes)"], "method": "Plane-wave PAW DFT in our DFT code, with a smooth cutoff about 450 eV, Gaussian smearing of 0.01 eV, a dipole correction and a search for lower electronic states at each minimum and top. Structures, and every value that names no other method, are from r²SCAN+rVV10 on Γ alone, at its own lattice constant. The values of HSE06+rVV10, rev-vdW-DF2, RPBE are single points at those structures, and not their own minima or saddles. HSE06's rVV10 has our DFT code's own fitted damping. RPBE has no dispersion. Each value under energies includes the change that r²SCAN+rVV10 gave on a Γ-centred 3×3 k-mesh. The periodic cell is neutral, with one guest, and the sheet free-standing, with no substrate, metal film or field. Energies are static, with no zero-point or thermal terms, and with collinear spin and no spin–orbit coupling.", "search": "The learned potential PET-MAD-S 1.6 proposed the structures: it dropped the atom on up to ten spots of each face (or of one, where they're alike) and put it at 16 random places in the sheet, all within 2.4 Å of the defect's middle, and relaxed 13 ways through, of which 2 had their minima relaxed in DFT. The minima and tops given here were then relaxed in r²SCAN+rVV10, with every atom free and the cell fixed, the tops by a climbing elastic band. The atom was also dropped into the widest channel in r²SCAN+rVV10 itself. The path is the lowest over all those hops, which may be joined through copies by symmetry. Hops that looked far lower than the highest weren't climbed. No path was tried on which the atom stays behind in place of one of the sheet's, so a lower route may exist.", "lab_check": "The barriers are unchecked, as we found no measured one for a metal's passage through a known opening. Against related measurements, mostly on supported sheets or bulk crystals, r²SCAN+rVV10 missed two of our marks. Taking a top under the free atom's energy plus 0.3 eV as passable, it gave 4 of 5 reported outcomes (3 of them inferred with DFT's help), but not the only one that was blocked, Au at bilayer silica. For K on graphene it gave a binding 46% (0.46 eV) stronger, and a height just over 7% lower, than those on graphite, against marks of 25% and 7%. It met our marks on 6 bond lengths in graphene's holes (1.2% off on average; 4 are EXAFS fits of N-doped carbon powders) and on adatoms' sites and magnetism (5 of 6 right, but not Co's site).", "known_errors": "The search can miss a lower path or minimum. A second one, with other random starts and twice the effort, moved 5 of 58 random cases' barriers by over 0.1 eV: one down by 0.4 eV (53%), and four up by 8 to 14%. Another learned potential led DFT to a barrier over 0.1 eV lower in 2 of 27 (by 4 to 5%), and to such a deeper minimum in 1 of 28 (by 7% of its binding). Cells about twice as large moved 10 barriers by 0.05 eV on average (1.5% of their mean, but 45% of the smallest), and their binding energies by up to 7%, though the cases that depend most on the k-mesh weren't among them. In 4 cases VASP, on the same structures, differed by up to 0.02 eV in the barrier (at most 8%) and up to 0.13 eV in the binding energy (29% of that one).", "definitions": "A minimum counts if the guest has pulled none of the sheet's atoms from its place and lies within 3.2 Å of the defect's axis, or else only where no other was found. A landing is the lowest such one that an atom dropped from that side relaxed into, which can lie within the sheet, or at which the proposed paths stopped at over 2.1 Å from the middle on that side, if the way from there has the same top. A barrier is the path's top over that landing, so it leaves out the energy to get away again afterwards. The binding energy is the free atom's and the empty sheet's, less that of the deepest minimum that counts, which needn't lie on the path. A height is over the sheet's middle plane, as that lies about the atom. The solid metal is α-Ga.", "empty_sheet": {"cell": "Mo27S53", "unstrained_lattice_constant_A": 3.172, "faces_are_alike": false, "widest_straight_channel_radius_to_the_nuclei_A": 1.76, "cell_moment_muB": {"r²SCAN+rVV10": 0.0, "HSE06+rVV10": 0.0, "rev-vdW-DF2": 0.0, "RPBE": 0.0}, "highest_filled_and_lowest_empty_level_from_the_upper_vacuum_eV": {"r²SCAN+rVV10": [-6.08, -4.83], "HSE06+rVV10": [-6.37, -4.65]}, "about": "This is the lowest form that was found from starts near the plain cut. One whose atoms have hopped to other sites could be lower.", "largest_move_as_the_opening_relaxed_A": 0.1}, "free_atom_moment_muB": {"r²SCAN+rVV10": 1.0, "HSE06+rVV10": 1.0, "rev-vdW-DF2": 1.0, "RPBE": 1.0}, "energies": {"barrier_from_above_eV": {"r²SCAN+rVV10": 4.92, "HSE06+rVV10": 4.91, "rev-vdW-DF2": 5.17, "RPBE": 5.28}, "barrier_from_below_eV": {"r²SCAN+rVV10": 4.59, "HSE06+rVV10": 4.54, "rev-vdW-DF2": 4.77, "RPBE": 4.96}, "binding_energy_eV": {"r²SCAN+rVV10": 2.55, "HSE06+rVV10": 2.78, "rev-vdW-DF2": 2.44, "RPBE": 1.84}, "top_over_the_free_atom_eV": {"r²SCAN+rVV10": 2.37, "HSE06+rVV10": 2.12, "rev-vdW-DF2": 2.74, "RPBE": 3.43}, "deepest_minimum_over_the_solid_metal_eV": {"r²SCAN+rVV10": 0.48}, "top_over_the_solid_metal_eV": {"r²SCAN+rVV10": 5.4}, "deepest_minimum_over_an_adatom_on_the_perfect_sheet_eV": {"r²SCAN+rVV10": -1.13, "HSE06+rVV10": -1.28, "rev-vdW-DF2": -1.12, "RPBE": -1.09}, "top_over_an_adatom_on_the_perfect_sheet_eV": {"r²SCAN+rVV10": 3.79, "HSE06+rVV10": 3.63, "rev-vdW-DF2": 4.05, "RPBE": 4.19}}, "agreement": {"barrier_from_above": "The 4 functionals span 0.37 eV (8% of r²SCAN+rVV10's value), and agree on the sign.", "binding_energy": "The 4 functionals span 0.94 eV (37% of r²SCAN+rVV10's value), and agree on the sign.", "top_over_the_free_atom": "The 4 functionals span 1.31 eV (55% of r²SCAN+rVV10's value), and agree on the sign."}, "rates": {"about": "log₁₀ of the passages a second of an atom at the upper landing, by Arrhenius's law with an assumed, and not calculated, attempt frequency of 10¹³ per second. It leaves out getting away on the far side, and the atom's leaving by easier ways.", "at_100_C": {"r²SCAN+rVV10": -53.4, "HSE06+rVV10": -53.3, "rev-vdW-DF2": -56.8, "RPBE": -58.3, "spread_in_decades": 5.0}, "at_400_C": {"r²SCAN+rVV10": -23.8, "HSE06+rVV10": -23.8, "rev-vdW-DF2": -25.7, "RPBE": -26.5, "spread_in_decades": 2.8}}, "landing_from_above": {"height_A": 2.64, "nearest_neighbours_A": {"S": [3.11, 3.12], "Mo": [3.19, 3.19, 3.25]}, "guest_hirshfeld_moment_muB": 0.04, "guest_bader_charge_e": 0.42, "largest_move_of_a_sheet_atom_A": 0.07, "cell_moment_muB": {"r²SCAN+rVV10": 1.0, "HSE06+rVV10": 1.0, "rev-vdW-DF2": 1.0, "RPBE": 1.0}, "highest_filled_and_lowest_empty_level_from_the_upper_vacuum_eV": {"r²SCAN+rVV10": [-5.4, -4.86], "HSE06+rVV10": [-5.77, -4.65]}}, "landing_from_below": {"height_A": -3.41, "nearest_neighbours_A": {"S": [2.62, 2.64, 2.67], "Mo": [3.36]}, "guest_hirshfeld_moment_muB": 0.0, "guest_bader_charge_e": 0.67, "largest_move_of_a_sheet_atom_A": 0.1, "cell_moment_muB": {"r²SCAN+rVV10": 1.0, "HSE06+rVV10": 1.0, "rev-vdW-DF2": 1.0, "RPBE": 1.0}, "highest_filled_and_lowest_empty_level_from_the_upper_vacuum_eV": {"r²SCAN+rVV10": [-5.31, -4.71], "HSE06+rVV10": [-5.79, -4.5]}}, "top_of_the_path": {"height_A": -0.51, "nearest_neighbours_A": {"S": [2.16, 2.38], "Mo": [2.34, 2.44, 2.74, 2.93]}, "guest_hirshfeld_moment_muB": 0.03, "guest_bader_charge_e": 0.42, "sheet_bonds_opened": ["Mo–S from 2.37 to 4.32 Å"], "largest_move_of_a_sheet_atom_A": 1.28, "cell_moment_muB": {"r²SCAN+rVV10": 1.0, "HSE06+rVV10": 1.0, "rev-vdW-DF2": 1.0, "RPBE": 1.0}, "highest_filled_and_lowest_empty_level_from_the_upper_vacuum_eV": {"r²SCAN+rVV10": [-5.42, -4.98], "HSE06+rVV10": [-5.77, -4.85]}, "energy_of_bending_the_sheet_alone_eV": 6.4}, "path": {"about": "From above to below, in r²SCAN+rVV10, without the finer mesh. Energies count from the landing from above, and the images' include the smearing's entropy.", "steps": [{"minimum_eV": 0.0, "height_A": 2.64, "nearest_neighbours_A": {"S": [3.11, 3.12], "Mo": [3.19, 3.19, 3.25]}}, {"hop": "climbed", "top_eV": 4.87, "images_height_A": [2.64, 1.49, 0.87, 0.35, -0.51, -1.54, -1.92, -3.4, -3.41], "images_eV": [0.0, 0.5, 4.07, 4.04, 4.87, 3.83, 3.59, 0.34, 0.33], "images_cell_moment_muB": [1.0, 1.0, 1.0, 1.0, 1.0, 1.0, 1.0, 1.0, 1.0]}, {"minimum_eV": 0.33, "height_A": -3.41, "nearest_neighbours_A": {"S": [2.62, 2.64, 2.67], "Mo": [3.36]}}], "crosses_this_far_from_the_axis_A": 0.9, "higher_paths_tops_eV": [5.26]}, "structures": {"about": "Cartesian positions in Å, from r²SCAN+rVV10, of the guest and of 24 of the sheet's atoms about its way.", "cell": [[14.276, 8.242, 0.0], [-14.276, 8.242, 0.0], [0.0, 0.0, 17.0]], "empty": ["Mo 3.14 -1.81 -0.03", "S 4.72 -2.73 1.55", "Mo 1.53 0.89 -0.08", "S 3.08 0.00 1.52", "S 3.16 0.02 -1.60", "Mo 4.74 0.92 0.00", "Mo -1.53 0.89 -0.08", "S 0.00 0.00 -1.65", "S -1.54 2.67 1.52", "S -1.60 2.73 -1.60", "Mo 0.00 3.63 -0.03", "S 1.54 2.66 1.52", "S 1.60 2.73 -1.60", "Mo 3.16 3.65 0.00", "S 4.75 2.74 1.57", "Mo -3.14 -1.81 -0.03", "S -1.54 -2.66 1.52", "S -1.56 -2.75 -1.60", "Mo 1.58 -4.56 0.00", "Mo 0.00 -1.77 -0.08", "S 1.54 -2.66 1.52", "S 1.56 -2.75 -1.60", "S -3.08 0.00 1.52", "S -3.16 0.02 -1.60"], "landing_from_above": ["Ga 0.14 -0.08 2.55", "Mo 3.15 -1.82 -0.02", "S 4.72 -2.73 1.56", "Mo 1.55 0.95 -0.11", "S 3.07 0.02 1.51", "S 3.18 0.00 -1.60", "Mo 4.74 0.92 0.00", "Mo -1.52 0.88 -0.07", "S 0.01 -0.01 -1.65", "S -1.52 2.67 1.53", "S -1.60 2.73 -1.59", "Mo 0.01 3.64 -0.03", "S 1.55 2.70 1.52", "S 1.60 2.77 -1.62", "Mo 3.17 3.66 -0.01", "S 4.74 2.75 1.56", "Mo -3.15 -1.83 -0.03", "S -1.56 -2.69 1.52", "S -1.60 -2.78 -1.62", "Mo 1.57 -4.57 0.00", "Mo -0.04 -1.82 -0.11", "S 1.52 -2.67 1.51", "S 1.59 -2.76 -1.60", "S -3.07 -0.02 1.53", "S -3.16 0.02 -1.59"], "landing_from_below": ["Ga 1.60 0.89 -3.51", "Mo 3.14 -1.84 -0.03", "S 4.72 -2.73 1.56", "Mo 1.55 0.95 -0.14", "S 3.06 0.02 1.48", "S 3.21 -0.02 -1.62", "Mo 4.75 0.93 -0.02", "Mo -1.53 0.89 -0.08", "S -0.02 -0.02 -1.65", "S -1.52 2.67 1.52", "S -1.61 2.74 -1.60", "Mo -0.01 3.65 -0.04", "S 1.54 2.68 1.50", "S 1.60 2.81 -1.64", "Mo 3.18 3.66 -0.02", "S 4.74 2.74 1.55", "Mo -3.15 -1.82 -0.03", "S -1.55 -2.68 1.52", "S -1.60 -2.79 -1.62", "Mo 1.58 -4.58 -0.01", "Mo -0.03 -1.84 -0.12", "S 1.52 -2.68 1.50", "S 1.59 -2.78 -1.61", "S -3.06 -0.01 1.53", "S -3.17 0.02 -1.59"], "top_of_the_path": ["Ga 1.01 0.05 -0.53", "Mo 3.13 -1.91 -0.04", "S 4.73 -2.79 1.53", "Mo 2.31 1.62 0.62", "S 3.33 -0.19 1.72", "S 3.21 0.06 -1.45", "Mo 4.87 0.82 0.10", "Mo -1.62 0.77 -0.25", "S -0.40 -0.30 -2.13", "S -1.54 2.52 1.47", "S -1.49 2.74 -1.58", "Mo 0.03 3.72 0.11", "S 1.54 3.23 2.00", "S 1.72 2.89 -1.31", "Mo 3.19 4.00 0.17", "S 4.70 2.74 1.63", "Mo -3.22 -1.90 -0.13", "S -1.63 -2.77 1.41", "S -1.78 -2.96 -1.78", "Mo 1.55 -4.61 -0.08", "Mo -0.20 -2.06 -0.32", "S 1.42 -2.73 1.40", "S 1.61 -2.86 -1.70", "S -3.08 -0.09 1.43", "S -3.29 -0.03 -1.69"]}, "run_times": ["relaxation with r²SCAN+rVV10 in our DFT code (3 atoms): 6 s on 8 vCPUs (AMD EPYC).", "starting structures, relaxed by the learned potential PET-MAD-S 1.6 (80 atoms): 50 s on 4 vCPUs (AMD EPYC).", "r²SCAN+rVV10 relaxations in our DFT code, with searches for lower electronic states, 20 runs (80 to 81 atoms): 90 to 452 s each on 16 vCPUs (AMD EPYC, Intel Xeon).", "a search for resting places and paths, by the learned potential PET-MAD-S 1.6 (81 atoms): 1,368 s on 8 vCPUs (AMD EPYC).", "r²SCAN+rVV10 climbing elastic band in our DFT code, with a search for lower electronic states at its top, 2 runs (81 atoms): 1,741 to 2,036 s each on 16 vCPUs (Intel Xeon).", "single points in our DFT code, with searches for lower electronic states, by r²SCAN+rVV10, rev-vdW-DF2, RPBE, 5 runs (1 to 81 atoms): 396 to 795 s each on 16 vCPUs (AMD EPYC, Intel Xeon).", "HSE06+rVV10 single point in our DFT code, started from r²SCAN+rVV10's, with searches for lower electronic states, 5 runs (1 to 81 atoms): 32 to 74 s each on one H200.", "single points in our DFT code, with searches for lower electronic states, by r²SCAN+rVV10 (80 atoms): 367 s on 16 vCPUs (AMD EPYC).", "r²SCAN+rVV10 relaxation of the solid metal in our DFT code (4 atoms): 25 s on 8 vCPUs (AMD EPYC)."]}